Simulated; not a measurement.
{"formula": "MoPt2Cu", "space_group": "P4/mmm", "property": "relaxed structure and formation energy", "method": {"name": "r²SCAN", "program": "dft", "known_error": "On alloys and other crystals with few anions or none in our tests, it missed measured formation enthalpies by 0.05 eV per atom and volumes by 1.5% on average. Its competing phases and elements may have used any of our builds. Put on one zero, their energies agreed within 0.13 meV per atom in nine of ten, but about one magnetic run in fifty ended in another state."}, "notes": ["A learned potential took the relaxation's first steps, and DFT finished it. No distortion of lower symmetry was looked for, except any that an order of spins or orbitals brings, so the crystal may be unstable against one.", "The values with spin–orbit coupling rest on a further run, with no atom moved. All the others leave it out.", "The hull is built from a list of measured and predicted phases of these elements, in the same method. Most of those were relaxed by a learned potential and then loosely by DFT, which in a few left the potential's cell as it was.", "In our tests the cohesive energies of 22 transition metals missed by 0.4 eV per atom on average, and a compound carries its elements' errors in proportion.", "The states at the Fermi level are averaged over about 0.1 eV.", "The formation energy is relative to bcc Mo, fcc Pt and fcc Cu.", "Our list of phases has no other structure of this formula, so none was compared."], "values": {"formation_energy_eV_per_atom": -0.307, "energy_above_hull_meV_per_atom": 0, "cohesive_energy_eV_per_atom": 5.53, "band_gap_eV": 0.0, "states_at_fermi_level_per_eV_per_atom": 0.52, "unenhanced_sommerfeld_coefficient_mJ_per_K2_per_mol_of_atoms": 1.24, "density_g_per_cm3": 15.98, "volume_Å3_per_atom": 14.28, "magnetic_order": "none", "formation_energy_with_spin_orbit_eV_per_atom": -0.297, "band_gap_with_spin_orbit_eV": 0.0, "states_at_fermi_level_with_spin_orbit_per_eV_per_atom": 0.53, "dimensions_of_bonding": 3, "is_polar": false, "nearest_neighbours_Å": {"Pt–Cu": 2.67, "Mo–Pt": 2.74}, "neighbours": {"Mo": "8 Pt at 2.74 Å and 4 Mo at 2.76 Å [cuboctahedron]", "Pt": "4 Cu at 2.67 Å, 4 Mo at 2.74 Å and 4 Pt at 2.76 Å [cuboctahedron]", "Cu": "8 Pt at 2.67 Å and 4 Cu at 2.76 Å [cuboctahedron]"}, "shortest_distances_of_other_pairs_Å": {"Mo–Cu": 3.75}, "lowest_mixture_of_other_formulas": [{"formula": "MoPt2", "space_group": "Immm", "share_of_atoms": 0.5, "formation_energy_eV_per_atom": -0.387, "structure_is_from": "the Materials Project"}, {"formula": "PtCu3", "space_group": "Pm-3m", "share_of_atoms": 0.333, "formation_energy_eV_per_atom": -0.158, "structure_is_from": "the Materials Project"}, {"formula": "MoPt", "space_group": "Pmma", "share_of_atoms": 0.167, "formation_energy_eV_per_atom": -0.348, "structure_is_from": "the Materials Project"}], "energy_above_that_mixture_meV_per_atom": -2}, "structure": {"cell": {"a": 2.761, "c": 7.495}, "sites": [["Mo", "1a", 0, 0, 0], ["Pt", "2h", 0.5, 0.5, 0.257], ["Cu", "1b", 0, 0, 0.5]], "relaxed_in": "r²SCAN", "before_relaxation": {"source": "a calculated one from the Alexandria database", "space_group": "P4/mmm", "cell": {"a": 2.791, "c": 7.556}, "sites": [["Mo", "1a", 0, 0, 0], ["Pt", "2h", 0.5, 0.5, 0.2558], ["Cu", "1b", 0, 0, 0.5]]}}, "notes_on_the_results": {"notes": ["No lower state came from starting with parallel or opposed spins."]}, "run_times": {"relaxation_and_ground_state": ["The learned potential PET-MAD, first guess at the structure, which DFT may not use (4 atoms): 12 s on 4 vCPUs (AMD EPYC).", "r²SCAN single point, 11 runs: from 6 s (4 atoms, 588 k-points, light settings) to 23 s (8 atoms, 400 k-points, spin-polarised, light settings) on 4 vCPUs (AMD EPYC), summing to 2.0 min.", "r²SCAN relaxation (4 atoms, 845 k-points, 6 steps): 13 s on 4 vCPUs (AMD EPYC).", "r²SCAN relaxation (4 atoms, 3,468 k-points, 6 steps): 12 s on 16 vCPUs (AMD EPYC).", "r²SCAN single point with band energies (4 atoms, 768 k-points, bands at 333 k-points): 10 s on 4 vCPUs (AMD EPYC).", "r²SCAN single point with density of states (4 atoms, 3,200 k-points): 21 s on 4 vCPUs (AMD EPYC).", "r²SCAN+SOC single point with density of states (4 atoms, 3,200 k-points): 18 s on 16 vCPUs (AMD EPYC).", "Together these used 20 vCPU-minutes."]}}